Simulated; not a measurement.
{"formula": "Fe2NiP", "space_group": "I-4", "property": "electric field gradients and quadrupole couplings", "method": {"name": "r²SCAN", "program": "our DFT code", "known_error": "In our tests on 74 crystals, none a known magnet or with a U, 83 quadrupole couplings lay typically 10% from the measured ones, but small ones can be far off, and in four salts with nearly degenerate d orbitals Fe's Mössbauer splittings were mostly 1.6 to 3 times too large."}, "notes": ["The gradients are for atoms at rest. Vzz is the tensor's principal value of largest size. A coupling is the size of eQVzz/h, for the isotope's tabulated quadrupole moment Q (Stone, IAEA, INDC(NDS)-0833, 2021). A site's number counts its element's sites in the structure's order.", "The gradient at Ni is less sure than the known error says. In our repeats of gradients over 0.3 × 10²¹ V/m² that passed our other checks, our DFT code's and VASP's sizes differed by over a quarter at 17 of 48 sites of Ni and 12 of 44 of Ir, against 4% of all others.", "The gradients are those of the magnetic state, whose order, uneven filling of the orbitals or slight distortion can give a site a gradient or an asymmetry that the structure's symmetry forbids. Where it makes a site's atoms differ, the largest is given. An NQR line leaves out the hyperfine field of that order, which would split it.", "The remaining notes are on the crystal's structure and ground state.", "r²SCAN puts the magnetic metals Cr, Fe and Co too low in energy beside many of their compounds, so one that has been made can seem unstable, most of all where that element is among its competing phases.", "r²SCAN can give a metal moments that are too large, or that the real one lacks, and can choose the wrong order."], "caution": "Some of these results are doubtful; see the notes after them.", "structure": {"cell": {"a": 8.988, "c": 4.404}, "sites": [["Fe", "8g", 0.0304, 0.1411, 0.2336], ["Fe", "8g", 0.0759, 0.6093, 0.0271], ["Ni", "8g", 0.1718, 0.7206, 0.5092], ["P", "8g", 0.0471, 0.2087, 0.7335]], "relaxed_in": "r²SCAN", "starting_structure": "a calculated one from the Materials Project"}, "values": {"sites": {"Fe1": {"Vzz_1e21_V_per_m2": 2.04, "asymmetry": 0.19}, "Fe2": {"Vzz_1e21_V_per_m2": -2.15, "asymmetry": 0.21}, "Ni": {"Vzz_1e21_V_per_m2": -3.2, "asymmetry": 0.26, "Vzz_axis": "at 81° to its shortest bond (to P)", "isotope": "61Ni", "quadrupole_coupling_size_MHz": 12.5, "highest_NQR_line_MHz": 6.34}, "P": {"Vzz_1e21_V_per_m2": 1.4, "asymmetry": 0.66}}}, "ground_state": {"method": "r²SCAN", "program": "our DFT code", "energy_above_hull_meV_per_atom": 19, "magnetic_order": "ferromagnetic"}, "notes_on_the_results": {"notes": ["By Löwdin's projections, Ni's d orbitals hold 8.89 electrons, and dxy + dx²−y² − (dxz + dyz)/2 − dz² is −0.09, with z along the axis of Vzz. These counts move charge from anions to cations, so they compare only between sites with like neighbours, and to about 0.03 electron. A positive imbalance makes Vzz more positive, but uneven p orbitals, which aren't counted, often outweigh it.", "At Fe1, Fe2 and P, a coarser mesh of k-points may change the gradient by up to a quarter, or by 0.04 × 10²¹ V/m² where it is small."]}, "run_times": {"this_property": ["Our DFT code, r²SCAN single point with electric field gradients, 2 runs (16 atoms, spin-polarised): 83 s (648 k-points) and 2.5 min (1,029 k-points) on 16 vCPUs (AMD EPYC).", "Our DFT code, r²SCAN single point (16 atoms, 648 k-points, spin-polarised): 92 s on 16 vCPUs (AMD EPYC).", "Together these used 87 vCPU-minutes."]}}